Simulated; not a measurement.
{"formula": "BaCu(SeO3)2", "space_group": "P2_1/c", "property": "electric field gradients and quadrupole couplings", "method": {"name": "r²SCAN+U (U = 3 eV on Cu)", "program": "dft", "known_error": "In our tests on 74 crystals, none a known magnet or with a U, 83 quadrupole couplings lay typically 10% from the measured ones, but small ones can be far off, and in four salts with nearly degenerate d orbitals Fe's Mössbauer splittings were mostly 1.6 to 3 times too large."}, "notes": ["The gradients are for atoms at rest. Vzz is the tensor's principal value of largest size. A coupling is the size of eQVzz/h, for the isotope's tabulated quadrupole moment Q (Stone, IAEA, INDC(NDS)-0833, 2021). A site's number counts its element's sites in the structure's order.", "The gradients are those of the magnetic state, whose order, uneven filling of the orbitals or slight distortion can give a site a gradient or an asymmetry that the structure's symmetry forbids. Where it makes a site's atoms differ, the largest is given. An NQR line leaves out the hyperfine field of that order, which would split it.", "The remaining notes are on the crystal's structure and ground state.", "In our tests on ten oxides and oxychlorides of divalent Cu, the gap in r²SCAN with a U missed measured ones by 0.4 eV on average, and was from 1.0 too narrow to 0.4 too wide.", "r²SCAN+U can choose the wrong magnetic order, or give one to a crystal that really has none."], "caution": "The crystal's structure or ground state is in some doubt; see the notes after the results.", "values": {"sites": {"Ba": {"Vzz_1e21_V_per_m2": -6.16, "asymmetry": 0.39, "isotope": "137Ba", "quadrupole_coupling_size_MHz": 35.1, "highest_NQR_line_MHz": 18.0}, "Cu": {"Vzz_1e21_V_per_m2": -14.9, "asymmetry": 0.1, "Vzz_axis": "at 84° to its shortest bond (to O)", "isotope": "63Cu", "quadrupole_coupling_size_MHz": 79.5, "highest_NQR_line_MHz": 39.8}, "Se1": {"Vzz_1e21_V_per_m2": -35.3, "asymmetry": 0.13}, "Se2": {"Vzz_1e21_V_per_m2": -35.0, "asymmetry": 0.12}, "O1": {"Vzz_1e21_V_per_m2": 13.4, "asymmetry": 0.32, "isotope": "17O", "quadrupole_coupling_size_MHz": 8.26, "highest_NQR_line_MHz": 2.43}, "O2": {"Vzz_1e21_V_per_m2": 13.8, "asymmetry": 0.14, "isotope": "17O", "quadrupole_coupling_size_MHz": 8.54, "highest_NQR_line_MHz": 2.55}, "O3": {"Vzz_1e21_V_per_m2": 13.5, "asymmetry": 0.22, "isotope": "17O", "quadrupole_coupling_size_MHz": 8.36, "highest_NQR_line_MHz": 2.48}, "O4": {"Vzz_1e21_V_per_m2": 13.3, "asymmetry": 0.3, "isotope": "17O", "quadrupole_coupling_size_MHz": 8.25, "highest_NQR_line_MHz": 2.43}, "O5": {"Vzz_1e21_V_per_m2": 13.8, "asymmetry": 0.53, "isotope": "17O", "quadrupole_coupling_size_MHz": 8.55, "highest_NQR_line_MHz": 2.44}, "O6": {"Vzz_1e21_V_per_m2": 13.6, "asymmetry": 0.13, "isotope": "17O", "quadrupole_coupling_size_MHz": 8.43, "highest_NQR_line_MHz": 2.52}}}, "structure": {"cell": {"a": 5.282, "b": 13.282, "c": 8.927, "beta": 90.02}, "sites": [["Ba", "4e", 0.2306, 0.2012, 0.3085], ["Cu", "4e", 0.2234, 0.6327, 0.9009], ["Se", "4e", 0.2639, 0.6385, 0.5354], ["Se", "4e", 0.3125, 0.0089, 0.7098], ["O", "4e", 0.0826, 0.7295, 0.4516], ["O", "4e", 0.2061, 0.5932, 0.1106], ["O", "4e", 0.2165, 0.1141, 0.6226], ["O", "4e", 0.2826, 0.695, 0.7084], ["O", "4e", 0.3692, 0.5043, 0.8302], ["O", "4e", 0.4439, 0.1612, 0.0287]], "relaxed_in": "r²SCAN+U (U = 3 eV on Cu)", "starting_structure": "a calculated one from the Materials Project"}, "ground_state": {"method": "r²SCAN+U", "program": "dft", "energy_above_hull_meV_per_atom": 0, "magnetic_order": "ferromagnetic", "kind_of_order_is_decided_in_this_method": false}, "notes_on_the_results": {"notes": ["Among the atoms of Cu, Vzz lies along 2 different directions.", "By Löwdin's projections, Cu's d orbitals hold 9.26 electrons, and dxy + dx²−y² − (dxz + dyz)/2 − dz² is −0.65, with z along the axis of Vzz. These counts move charge from anions to cations, so they compare only between sites with like neighbours, and to about 0.03 electron. A positive imbalance makes Vzz more positive, but uneven p orbitals, which aren't counted, often outweigh it.", "The remaining notes are on the crystal's structure and ground state.", "The magnetic order is undecided, since the lowest states are too close to rank with confidence.", "The electrons with a U may settle in several states, and this is the lowest that a search found in this cell."]}, "run_times": {"this_property": ["r²SCAN+U single point with electric field gradients (40 atoms, 72 k-points, spin-polarised): 2.2 min on 16 vCPUs (AMD EPYC).", "r²SCAN+U single point (40 atoms, 72 k-points, spin-polarised): 2.2 min on 16 vCPUs (AMD EPYC).", "Together these used 70 vCPU-minutes."]}}